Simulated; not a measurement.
{"step": "CH3CCHC(CH)O* → CH3CCHC(C)O* + H*", "face": "Mo(321)", "about": "Part of a network of reactions for the thermal atomic layer deposition of Mo on itself. The slab was cut from the crystal at rev-vdW-DF2's lattice (a = 3.149 Å), and is 8.2 Å thick, with its lowest 45% of atoms held. It has narrow (110) terraces, between close-packed steps. In rev-vdW-DF2's tests of this slab with Cl, CO and an adatom, a finer k-mesh than the energies' moved an energy of adsorption by up to 0.02 eV (0.9%), a wider cell (where the site was the same) by 0.010 eV (0.5%), and more held layers by 0.007 eV (0.4%), where the percentages are of those energies' mean size.", "method": "Plane-wave PAW DFT in our DFT code. rev-vdW-DF2 made the structures and vibrations, from starts that learned potentials proposed, and r²SCAN+rVV10, optB88-vdW and RPBE are single points on those structures. optB88-vdW is close kin to rev-vdW-DF2, so their agreement shows little, and RPBE has no dispersion, so it binds large fragments too weakly. A star marks what is adsorbed. Each fragment is alone in its cell on a clean face, where a film that grows is crowded and rough. Energies are electronic, with no zero-point energy unless they say so. The slab is Mo66, with its lowest 30 atoms held, in a cell of 1.11 nm² by 25 Å, with a dipole correction. Its k-mesh is 2×2 shifted for structures and 3×3 for energies, which are extrapolated from a Gaussian smearing of 0.2 eV. Each energy had a search for lower electronic states. rev-vdW-DF2's also tested for a magnet, and the other methods have spin only where it found one. Wavenumbers are with the slab held still, so by the reduced mass the stretch of a bond to one of its atoms is too low, by up to about half where that atom is much the lighter. Reactants and products are each at their lowest found, and apart, from runs that aren't among those timed here. Atoms count as bonded within 1.22 times the sum of their covalent radii plus 0.1 Å, and hollows of different stacking aren't told apart.", "search": "The learned potential PET-MAD began 18 scans and 40 guesses with the bonds half made, and refined the lowest, which it also tried at 24 other places. Another learned potential climbed from 32 copies of the lowest tops. DFT tried 4 of the lowest paths, and a lower one may exist. Moves between sites and conformers are taken to be faster than the step. One calculator jumped between all these structures, which is the likely cause of any warning on its trajectory's energy.", "known_errors": ["Against 15 barriers of small molecules on Ru, Rh, Ir and NiAl, derived from measurements (three are those of functionals that match molecular beams, one of them RPBE), the mean absolute error was 0.41 eV (46% of the mean size) in rev-vdW-DF2, 0.50 (55%) in r²SCAN+rVV10, 0.35 (39%) in optB88-vdW and 0.16 (18%) in RPBE. On average rev-vdW-DF2 put the 7 from the gas 0.56 eV (77%) too low, the 5 splittings on the surface 0.29 eV (31%) too low and the 3 recombinations 0.28 eV (22%) too high. In rev-vdW-DF2, 29 differences between them of over 0.2 eV (0.87 on average) were 58% off, and 86% had the right sign. So rev-vdW-DF2 missed our pass mark (0.2 eV and 25%, with differences under 50% off and 85% right in sign). RPBE met it. Trends between faces are barely tested. No measured case had a halogen, a precursor or a large ligand, or was on Mo or a silicide.", "A random 162 steps were searched again on PET-MAD alone, about three times as hard and from another seed. In rev-vdW-DF2 its top was over 0.1 eV lower (about 14% of a typical barrier) in 24, and that much higher in 11. Only 10 of the lower ones were converged saddles that lead to the products, and those were at most 0.5 eV lower.", "As a test of the program alone, VASP made r²SCAN+rVV10 single points on the same structures for 1099 steps of smaller fragments without spin. Its barriers differed from our DFT code's by a mean 0.004 eV (0.6% of their mean size), and by at most 0.03."], "outcome": "The top is a saddle that was converged on DFT's forces, with a negative curvature along its mode. DFT relaxations from its two sides gave the structures before and after it. Those could stop at 0.05 eV/Å, so either may be a shelf and no true minimum.", "top_above_the_reactants_eV": {"rev-vdW-DF2": 0.33, "r²SCAN+rVV10": 0.36, "optB88-vdW": 0.37, "RPBE": 0.36, "range": "0.04 eV, 11% of their mean size (0.04 eV without RPBE)"}, "reaction_energy_eV": {"rev-vdW-DF2": -0.62, "r²SCAN+rVV10": -0.72, "optB88-vdW": -0.68, "RPBE": -0.81, "range": "0.19 eV, 27% of their mean size (0.10 eV without RPBE)", "signs": "agree"}, "rates": {"about": "By transition-state theory, at kT/h over the highest in free energy of the top and the two sides, with no tunnelling, diffusion or count of equivalent paths. Where two fragments meet, a constant is per site, and is to be multiplied by both coverages. The adsorbate's atoms vibrate harmonically on a rigid slab, with imaginary modes and those under 50 cm⁻¹ raised to that, which understates the entropy of what is loosely bound.", "°C": [200, 300, 400], "forward": {"rev-vdW-DF2_zero_point_change_to_the_top_eV": -0.12, "rev-vdW-DF2_prefactor_over_the_top_at_300_°C_per_s": "9.0e+12", "log10_rate_constant_per_s": {"rev-vdW-DF2": [10.6, 11.1, 11.4], "r²SCAN+rVV10": [10.4, 10.9, 11.3], "optB88-vdW": [10.3, 10.8, 11.2], "RPBE": [10.4, 10.9, 11.2], "range": [0.3, 0.3, 0.2], "range_without_RPBE": [0.3, 0.3, 0.2]}}, "backward": {"rev-vdW-DF2_zero_point_change_to_the_top_eV": -0.06, "rev-vdW-DF2_prefactor_over_the_top_at_300_°C_per_s": "4.6e+12", "log10_rate_constant_per_s": {"rev-vdW-DF2": [3.2, 4.8, 6.0], "r²SCAN+rVV10": [1.8, 3.7, 5.1], "optB88-vdW": [2.2, 4.0, 5.4], "RPBE": [0.8, 2.9, 4.4], "range": [2.4, 1.9, 1.6], "range_without_RPBE": [1.4, 1.1, 0.9]}}}, "in_rev-vdW-DF2": {"apart": {"CH3CCHC(CH)O*": "C to 3 Mo (×2); H to 1 Mo (×2); C to 2 Mo; O to 2 Mo; C to 1 Mo (×2)", "CH3CCHC(C)O*": "C to 4 Mo; C to 1 Mo (×3); O to 2 Mo; C to 3 Mo; H to 1 Mo", "H*": "H to 2 Mo"}, "along_the_path": {"before": {"eV_against_the_top_on_the_structures_mesh": -0.34, "parting_C1–H2_Å": 1.15, "bonded": "C to 3 Mo (×2); H to 1 Mo (×2); C to 2 Mo; O to 2 Mo; C to 1 Mo (×2)"}, "top": {"eV_against_the_top_on_the_structures_mesh": 0.0, "parting_C1–H2_Å": 1.48, "bonded": "C to 3 Mo (×2); H to 1 Mo (×2); C to 2 Mo; O to 2 Mo; C to 1 Mo (×2)"}, "after": {"eV_against_the_top_on_the_structures_mesh": -0.75, "parting_C1–H2_Å": 2.8, "bonded": "C to 3 Mo (×2); H to 3 Mo; C to 2 Mo; O to 2 Mo; C to 1 Mo (×2); H to 1 Mo"}}, "at_the_top": {"bonds_to_the_slab_Å": {"C1–Mo(s)": [2.1, 2.12, 2.25], "H2–Mo(s)": [1.88], "C3–Mo(s)": [2.31, 2.55], "O4–Mo(s)": [2.15, 2.18], "C5–Mo(s)": [2.39], "C7–Mo(s)": [2.25, 2.3, 2.44], "C8–Mo(s)": [2.5], "H11–Mo(s)": [2.08]}, "own_bonds_Å": {"C1–C3": 1.43, "C3–O4": 1.39, "C3–C5": 1.46, "C5–C7": 1.48, "C7–C8": 1.53, "C8–H11": 1.14}, "bader_charge_e": -2.31, "bader_charges_e": {"C1": -0.72, "C3": 0.37, "O4": -1.08, "C5": -0.17, "C7": -0.57, "C8": -0.04}, "work_function_eV": {"clean": 4.45, "with_it": 4.2}, "d_band_centre_of_the_bonded_atoms_when_clean_eV": -0.2, "largest_move_of_a_slab_atom_Å": 0.17, "wavenumbers_cm-1": "972i 136 207 232 278 307 308 313 356 393 402 449 501 575 585 631 742 890 898 940 1025 1096 1100 1265 1280 1302 1362 1414 1492 2493 2899 2965 2969", "structure_Å": "C1 0.00 0.00 0.37; H2 0.79 -1.25 0.35; C3 -1.19 -0.43 1.03; O4 -1.48 -1.71 1.48; C5 -2.24 0.56 1.27; H6 -2.73 0.49 2.25; C7 -2.03 1.90 0.69; C8 -2.53 2.95 1.70; H9 -1.83 3.03 2.54; H10 -3.54 2.70 2.06; H11 -2.64 4.02 1.33; Mo(s) -1.08 -0.60 -1.52; Mo(s) 1.84 -0.05 -0.66; Mo(s) -0.12 1.90 -0.58; Mo(s) -3.09 -1.32 0.06; Mo(s) -1.01 -3.24 0.03; Mo(s) -3.08 1.31 -1.42; Mo(s) -2.09 3.70 -0.65"}}, "run_times": ["a search for a fragment's poses with the learned potential PET-MAD (77 atoms): 211 s on 16 vCPUs (AMD EPYC).", "a search for a step's saddles with the learned potential PET-MAD (77 atoms): 225 s on 16 vCPUs (AMD EPYC).", "rev-vdW-DF2 search for a saddle and its ends in our DFT code, with the learned potential PET-MAD choosing the steps, 2 runs (77 atoms): 390 to 1,481 s each on 16 vCPUs (AMD EPYC, Intel Xeon).", "rev-vdW-DF2 relaxation of a slab in our DFT code (66 atoms): 29 s on 16 vCPUs (AMD EPYC).", "rev-vdW-DF2 single point on a slab in our DFT code, with a search for lower electronic states, 3 runs (66 to 77 atoms): 16 to 634 s each on 16 vCPUs (AMD EPYC, Intel Xeon).", "r²SCAN+rVV10 single point on a slab in our DFT code, with a search for lower electronic states, 2 runs (66 to 77 atoms): 117 to 318 s each on 16 vCPUs (AMD EPYC, Intel Xeon).", "optB88-vdW single point on a slab in our DFT code, with a search for lower electronic states, 2 runs (66 to 77 atoms): 36 to 66 s each on 16 vCPUs (AMD EPYC).", "RPBE single point on a slab in our DFT code, with a search for lower electronic states, 2 runs (66 to 77 atoms): 34 to 88 s each on 16 vCPUs (AMD EPYC, Intel Xeon).", "searches for saddles and their ends with a learned potential, and not DFT (77 atoms): 10 s on one shared H100.", "rev-vdW-DF2 force constants of an adsorbate by finite differences in our DFT code, 2 runs (77 atoms): 454 to 1,096 s each on 16 vCPUs (AMD EPYC, Intel Xeon)."]}